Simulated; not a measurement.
{"what": "Modifying a surface, as before an etch: added HF, on a rearranged form of hydroxylated β-Ga₂O₃(010), with terminal OH and bridging OH", "coverage": "1 HF molecule in the cell, which is 0.7 per nm², or 1/2 for each (1×1) cell of the unreconstructed face", "series": "The coverage changes, through 1, 2, 4, 6 and 8 in the cell.", "method": "Plane-wave PAW DFT in our DFT code, with a smooth cutoff centred on 570 eV, a Γ-centred 2×2 mesh, a dipole correction, and Gaussian smearing of 0.02 eV, extrapolated to zero. Slabs and gases were relaxed in r²SCAN+rVV10. RPBE, rev-vdW-DF2 and HSE06 are single points on the r²SCAN+rVV10 structures and lattice, and of those only rev-vdW-DF2 has dispersion. The cell keeps the untreated lattice, so a modified layer can be strained. Energies have no zero-point, thermal or spin–orbit terms, and none is a barrier. Each slab's energy had a search for lower electronic states, spin-polarised ones included (a lighter one in HSE06). Each gas is the lowest of a few shapes, in each functional's own lowest spin, which needn't be the measured ground state.", "starting_surface": "Ga₄₈H₃₂O₈₈, over 137.4 Å². The slab was cut from the bulk crystal, with 6 planes, of which the lowest 2 are held. Water was split on it, at places that were sought with the learned potential PET-MAD and ranked in r²SCAN+rVV10. Its back has the same ending, which is held too. All that, and any count in its name, describes the surface as it was first made. A further search with nothing added, on learned potentials and then in DFT, found a rearranged form, which is the start here. Its energy against the first, in eV a cell, is -0.88 in r²SCAN+rVV10, +0.19 in RPBE and -0.45 in rev-vdW-DF2. Back bonds broken: 10 Ga–O. New ones: 11 Ga–O. It has 6 fewer OH and 3 more H₂O. Atoms other than H, N, O, S and halogens that lie over 1.2 Å from the first places that they best match: 7 Ga (up to 1.9 Å). A real surface needn't have this form.", "search": "Basin hopping with short anneals, on the learned potentials PET-MAD-XS and PET-MAD-S (1.6), which have no spin, tried 4,203 structures, with the added atoms on the surface, in its bonds and beneath it. The lowest from a search that began on the surface as it was first made was a start and a candidate too. The lowest structures with other added elements were also tried here, first on a learned potential. The surface's own atoms could move, but none was added or lost. A structure didn't count if a molecule had come off (but for a hydride that hydrogen bonds hold), if two like added atoms had bonded, if one lay among the held atoms, or if it stood over 6 Å above the starting top. DFT calculated 18 of them and relaxed 13, with PET-MAD-S choosing the optimiser's steps. The lowest in this cell needn't be the real surface's form, nor one that it can reach.", "known_errors": "This surface's values haven't been checked against measurements. On elemental metals, r²SCAN+rVV10 overbound 14 measured adatoms by a mean 12% of their bonds (0.41 eV), and RPBE erred by 5%. Against nine measured enthalpies of reactions among main-group gases, the bare electronic energies were off by a mean 2% (0.16 eV) in r²SCAN+rVV10, 8% in RPBE, 5% in rev-vdW-DF2 and 2% in HSE06. Against four of tungsten's fluorides, which also lack spin–orbit coupling, r²SCAN+rVV10 overbound by a mean 7% (0.9 eV). Removal energies haven't been checked against measurements, and aren't etch rates. They can jump by several eV between coverages, with how well the hole heals. Of about 1,600 whose remaining atoms another calculation also reached, a fifth were over 10% lower with the rest in its lowest known form. RPBE's removal energies can be far below the others'. In one test each on Si, TiN and HfO₂, relaxing the slabs in RPBE at its own volume raised them by 1, 5 and 19% (up to 0.65 eV), which closed under a fifth of that difference. A second search, twice as hard and from another seed, ended over 0.05 eV a cell above or below the first in 3 of 78 plain overlayers, and in 33 of 76 rebuilt layers. Those 33 differed by a median 3% of the mean reaction energy (0.04 eV), and four by over 10%. On the same structures and one k-point, VASP differed from our DFT code by a mean 0.7% in both 173 reaction energies (0.01 eV) and 100 removal energies (0.03 eV).", "lowest_structure_in_r²SCAN+rVV10": "The added atoms lie on the surface, and break none of its back bonds. Still whole: 0 of the 1 HF.", "reaction_energies_eV (negative is downhill)": [{"reaction": "HF(g) → HF(surface, split or whole)", "mean_from_the_starting_surface": {"r²SCAN+rVV10": -1.34, "RPBE": -0.61, "rev-vdW-DF2": -1.12, "HSE06": -1.0}, "methods_on_its_sign": "they agree"}], "taking_off_an_atom": {"about": "The energy to take one atom of the surface into the gas, alone or with ligands from within 5 Å. PET-MAD-S ranked up to 12 unlike atoms that have enough within that reach, mostly with only their own and the nearest others, and DFT relaxed what the easiest of those left behind. That had no further search, so each value is an upper bound on its reaction's energy in this cell. A lone atom was taken from a modified site. Bonds and moves are net changes, since a like atom can drop into the hole. Only these products were tried.", "from_this_surface": [{"leaves_as": "H₂O(g)", "its_unpaired_electrons_in_r²SCAN+rVV10": 0, "energy_eV": {"r²SCAN+rVV10": 1.37, "RPBE": 0.37, "rev-vdW-DF2": 1.15, "HSE06": 0.92}, "methods_on_the_sign": "they agree", "bonds_cut": {"Ga–O": 1, "O–H": 2}, "net_bonds_gained_by_the_rest": {"O–H": 1}, "its_ligands": "It had 2 of its 2 ligands, but by the net change it left 1 of those behind, and took 1 from other atoms.", "atoms_tried": 12, "largest_move_of_the_rest_Å": 2.84, "with_the_rest_in_its_lowest_known_form": {"about": "Another calculation reached a lower structure of the remaining atoms, as the surface with OH replaced by F (1 in the cell). Getting there from this one may take several hops, which weren't calculated.", "energy_eV": {"r²SCAN+rVV10": 0.87, "RPBE": 0.01, "rev-vdW-DF2": 0.69, "HSE06": 0.46}}}]}, "the_modified_layer": {"about": "All in r²SCAN+rVV10, as means over each group. For the surface's own atoms, two numbers are the values before and after the modification. Bonds are judged by distance. A back bond joins two of the starting surface's atoms, other than H and terminal groups, and counts as broken once it's 25% longer or another atom has gone into it. ICOHP (more negative for a stronger covalent bond, and not a bond energy) and the bond order ICOBI come from our DFT code's own, still provisional projection, and compare only between bonds of the same elements. Bader's charges are left out where their basins are in doubt. Löwdin's depend on the projection, and show only trends.", "added_atoms": [{"atoms": "1 F, bonded to 1 Ga", "height_over_those_Å": 1.26, "Bader_charge_e": -0.79, "Löwdin_charge_e": -0.54, "F–Ga": {"length_Å": 1.894, "ICOHP_eV": -5.26, "ICOBI": 0.44}}, {"atoms": "1 H, bonded to 1 O", "height_over_those_Å": 0.63, "Bader_charge_e": 0.66, "Löwdin_charge_e": 0.4, "H–O": {"length_Å": 1.008, "ICOHP_eV": -8.76, "ICOBI": 0.68}}], "lowest_and_highest_added_atom_over_the_starting_top_Å": [-1.48, -0.86], "mean_distance_to_the_nearest_like_added_atom_Å": {"F": 11.59, "H": 11.59}, "the_surface's_atoms": [{"atoms": "1 Ga, bonded to 1 F of the added atoms", "rise_Å": 0.21, "Bader_charge_e": [1.99, 2.07], "change_of_Löwdin_charge_e": 0.02, "back_bonds_an_atom": {"before": 4.0, "kept": 4.0}, "kept_back_bonds": {"to": "O", "length_Å": [1.915, 1.986], "ICOHP_eV": [-5.21, -4.42], "ICOBI": [0.533, 0.432]}}, {"atoms": "1 O, bonded to 1 H of the added atoms", "rise_Å": 0.1, "Bader_charge_e": [-1.33, -1.32], "change_of_Löwdin_charge_e": 0.09, "back_bonds_an_atom": {"before": 3.0, "kept": 3.0}, "kept_back_bonds": {"to": "Ga", "length_Å": [1.905, 2.073], "ICOHP_eV": [-5.47, -3.66], "ICOBI": [0.55, 0.372]}}], "broken_back_bonds_in_the_cell": 0}, "levels_eV": {"about": "The edges are the highest filled and lowest empty levels on the mesh, from the vacuum over the top face. The whole slab's are often states of its untreated back, so the upper half's take only levels with a third or more of their weight above about the starting slab's middle, and can jump by 1 eV or more as a level crosses that share. They are a thin slab's, which may be surface states, and aren't the bulk's ionisation energy or electron affinity.", "edges": {"r²SCAN+rVV10": {"before": {"whole_slab": [-6.31, -2.84], "upper_half": [-6.39, -2.84]}, "after": {"whole_slab": [-6.45, -2.96], "upper_half": [-6.5, -2.96]}}, "HSE06": {"before": {"whole_slab": [-7.13, -2.46], "upper_half": [-7.17, -2.46]}, "after": {"whole_slab": [-7.29, -2.59], "upper_half": [-7.33, -2.59]}}}, "rise_of_the_vacuum_level_over_the_held_atoms'_potential": {"r²SCAN+rVV10": 0.17, "RPBE": 0.17, "rev-vdW-DF2": 0.16, "HSE06": 0.18}}, "other_structures": {"others_that_r²SCAN+rVV10_relaxed_to_within_0.01_to_0.2_eV_a_cell": 8, "some_with_other_sites_or_bonds (which needn't be the next lowest)": [{"r²SCAN+rVV10_energy_above_this_one_eV_a_cell": 0.03, "added_atoms": "1 F bonded to 3 Ga; 1 H bonded to 1 O. Broken bonds of the surface's own: 2."}]}, "structure": {"about": "Relaxed in r²SCAN+rVV10, in Cartesian Å, and without its 104 deepest atoms.", "cell": [[11.595, 0.0, 0.0], [-2.913, 11.854, 0.0], [0.0, 0.0, 31.0]], "added": ["F 1.33 8.14 12.91", "H 2.26 9.26 12.29"], "others": ["H 9.96 3.95 13.79", "H 1.40 11.09 13.55", "H 7.21 0.69 13.55", "H 7.19 11.11 13.52", "H 1.47 0.71 13.49", "O -1.52 7.98 13.03", "O 10.11 0.08 13.01", "O 4.27 11.75 13.00", "O -1.51 11.73 13.00", "H -1.97 8.84 13.00", "O 4.30 0.00 12.98", "O 4.14 4.17 12.92", "O 4.57 7.58 12.91", "O 10.05 4.24 12.88", "H 5.01 4.66 12.80", "H 3.71 7.09 12.79", "H 9.37 7.32 12.69", "H 3.50 4.86 12.53", "H 5.22 6.86 12.52", "H -0.44 5.47 12.36", "H 8.96 5.47 12.11", "H 1.86 6.04 12.10", "H 6.91 5.92 12.03", "O 8.50 6.31 11.89", "O 5.95 5.72 11.87", "O 2.80 6.07 11.83", "Ga 5.75 0.08 11.73", "Ga 11.55 0.04 11.72", "Ga 8.66 0.00 11.71", "O 0.08 5.99 11.70", "Ga -0.08 11.75 11.69", "O 2.86 9.77 11.66", "Ga -0.08 8.00 11.65", "O 5.94 9.96 11.58", "Ga 10.02 2.92 11.58", "O 5.78 1.98 11.57", "O 8.54 1.89 11.56", "O 2.74 1.83 11.56", "O -0.03 1.94 11.55", "O 8.65 9.93 11.54", "Ga 4.54 8.89 11.53", "Ga 4.19 2.87 11.49", "O 0.06 9.88 11.39", "H -2.08 9.70 11.15", "O 4.27 11.84 10.33", "O 1.44 11.80 10.29", "O 7.19 11.80 10.28", "O 1.43 0.04 10.27", "Ga 7.17 2.11 10.21", "Ga 1.36 2.08 10.21", "Ga 8.66 6.98 10.16", "Ga 7.27 9.79 10.15", "Ga 5.89 5.00 10.15", "Ga 2.80 6.84 10.14", "O -1.32 7.86 10.13", "O 1.27 7.90 10.10", "O 10.10 4.03 10.10", "Ga 0.08 4.97 10.09", "O 4.32 4.03 10.07", "O 4.34 7.84 10.05", "Ga 1.42 9.85 10.05", "O 1.58 3.96 10.04", "O 7.39 3.98 10.03", "O 7.09 7.92 10.01"]}, "run_times": ["r²SCAN+rVV10 relaxation of the starting surface in our DFT code, with other functionals' single points, 2 runs (168 atoms): 1,103 to 1,606 s each on 16 vCPUs (AMD EPYC, Intel Xeon Platinum 8488C).", "r²SCAN+rVV10 relaxations of a gas in our DFT code, with other functionals' single points, 2 runs (2 to 3 atoms): 800 to 1,851 s each on 8 vCPUs (AMD EPYC).", "relaxations with the treatment undone, on the learned potential PET-MAD-S (1.6): 38 s on 16 vCPUs (AMD EPYC 9755).", "HSE06 single points in our DFT code, from r²SCAN+rVV10's states, 2 runs (168 to 170 atoms): 64 to 91 s each on one H100.", "basin hopping on the learned potentials PET-MAD-XS and PET-MAD-S (1.6), 2 runs (170 atoms): 3,103 to 3,589 s each on 16 vCPUs (AMD EPYC).", "r²SCAN+rVV10 relaxations of a coverage's candidates in our DFT code, with other functionals' single points, 2 runs (170 atoms): 1,518 to 5,270 s each on 16 vCPUs (AMD EPYC 9755).", "relaxations with a learned potential, and not DFT, 2 runs (170 atoms): 2 to 3 s each on one shared H100.", "r²SCAN+rVV10 relaxations of the surfaces that products leave behind, in our DFT code, with other functionals' single points (167 atoms): 2,070 s on 16 vCPUs (AMD EPYC 9755)."]}